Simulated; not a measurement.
{"formula": "KCu2H3Se2O10", "space_group": "C2/m", "property": "phonon spectrum", "method": {"name": "harmonic phonons by finite displacements in r²SCAN", "program": "Our DFT code for the forces and phonopy 4.13 for the interpolation, with our own scripts for the force constants and sums", "known_error": "In our tests of r²SCAN, 11 of 136 crystals with a measured structure had an imaginary mode, and in 7 crystals whose lowest mode was at 20i to 73i cm⁻¹, VASP's lay within 9 cm⁻¹ of it."}, "notes": ["The force constants are from frozen waves at 6 distinct wavevectors, on a superlattice that is at least 11 Å across.", "The LO–TO splitting is from Born charges and ε∞ found by perturbation theory in our DFT code with PBEsol+U, on the crystal as relaxed in PBEsol+U, with a U of 7 eV on Cu, so the longitudinal modes and the highest frequency are less sure than the rest.", "The optical frequencies at Γ are without the shift of the longitudinal modes.", "The zone's boundary is listed only where a wave doubles the cell.", "The dispersion's lines are in the reciprocal axes of the conventional cell, and run from Γ up to the wave that doubles the primitive cell. A point with * is interpolated, which is least sure for the lowest branches, and can make a real mode imaginary. At ζ = 0 the longitudinal modes have their shift for that direction.", "A negative frequency is an imaginary one.", "Wavevectors q are in the reciprocal axes of the conventional cell.", "The remaining notes are on the crystal's structure and ground state.", "r²SCAN can choose the wrong magnetic order, or give one to a crystal that really has none."], "caution": "Some of these results are doubtful; see the notes after them.", "structure": {"cell": {"a": 9.129, "b": 6.422, "c": 7.897, "beta": 117.76}, "sites": [["K", "2a", 0, 0, 0], ["Cu", "4f", 0.25, 0.25, 0.5], ["H", "2c", 0, 0, 0.5], ["H", "4i", 0.197, 0, 0.7066], ["Se", "4i", 0.4229, 0, 0.2119], ["O", "4i", 0.1508, 0, 0.5673], ["O", "4i", 0.3024, 0, 0.9829], ["O", "4i", 0.3134, 0, 0.329], ["O", "8j", 0.0412, 0.2876, 0.2709]], "relaxed_in": "r²SCAN", "starting_structure": "a calculated one from the Materials Cloud three-dimensional crystals database, as copied in the data set Massive Atomic Diversity"}, "values": {"has_imaginary_modes": true, "most_imaginary_frequency_cm-1": -814, "most_imaginary_at": "Γ", "highest_frequency_cm-1": 3578, "optical_frequencies_at_gamma_cm-1": [-814, 57, 110, 112, 118, 122, 127, 133, 149, 154, 157, 163, 172, 183, 194, 196, 213, 243, 247, 301, 327, 340, 346, 352, 354, 355, 379, 380, 389, 458, 471, 482, 496, 497, 630, 802, 807, 809, 819, 832, 833, 847, 876, 879, 924, 926, 1023, 1321, 1684, 3548, 3553], "highest_longitudinal_frequency_at_gamma_cm-1": 3578, "frequencies_at_zone_boundary_cm-1": {"q = (0, 0, 1/2)": [-807, 53, 59, 75, 82, 83, 95, 99, 108, 132, 144, 156, 157, 162, 163, 164, 189, 191, 196, 208, 245, 257, 300, 329, 346, 347, 348, 352, 363, 370, 381, 394, 456, 476, 484, 495, 520, 631, 803, 810, 813, 819, 832, 836, 857, 877, 878, 929, 961, 1023, 1321, 1685, 3554, 3570], "q = (1/2, 1/2, 1/2)": [-712, 63, 68, 74, 97, 106, 111, 117, 127, 127, 137, 138, 154, 164, 168, 180, 182, 188, 216, 218, 238, 254, 290, 320, 334, 345, 350, 366, 368, 379, 383, 412, 447, 466, 490, 497, 504, 637, 807, 809, 814, 817, 837, 853, 861, 888, 890, 920, 939, 1031, 1322, 1685, 3553, 3554], "q = (1/2, 1/2, 0)": [-652, 61, 71, 79, 89, 97, 106, 118, 124, 135, 139, 151, 153, 160, 164, 173, 176, 199, 218, 220, 236, 255, 280, 324, 333, 345, 349, 365, 366, 382, 390, 404, 447, 462, 496, 504, 506, 636, 805, 808, 810, 820, 836, 858, 866, 888, 894, 922, 923, 1032, 1323, 1685, 3550, 3553], "q = (1, 0, 0)": [-609, 80, 85, 87, 88, 100, 112, 119, 120, 131, 136, 137, 161, 173, 176, 188, 195, 207, 210, 224, 235, 235, 270, 282, 337, 344, 365, 371, 374, 392, 394, 421, 421, 461, 491, 493, 505, 642, 798, 813, 817, 817, 831, 844, 878, 896, 898, 920, 952, 1040, 1319, 1688, 3551, 3555], "q = (1, 0, 1/2)": [-575, 74, 82, 85, 97, 108, 113, 119, 121, 125, 139, 147, 156, 171, 187, 192, 192, 192, 202, 213, 238, 264, 272, 274, 341, 346, 366, 371, 371, 384, 392, 415, 447, 452, 487, 498, 503, 643, 797, 812, 817, 817, 831, 840, 878, 897, 911, 921, 947, 1039, 1319, 1690, 3551, 3552]}, "dispersion_cm-1": {"(ζ, 0, 0)": {"ζ = 0": [-530, 0, 0, 0, 57, 110, 112, 118, 122, 127, 133, 151, 154, 157, 163, 177, 183, 196, 208, 213, 243, 267, 316, 327, 341, 346, 352, 354, 355, 380, 389, 390, 458, 482, 491, 496, 522, 630, 802, 809, 819, 824, 833, 841, 876, 879, 917, 926, 958, 1023, 1321, 1684, 3552, 3553], "ζ = 1/2*": [-567, 40, 54, 82, 85, 99, 114, 116, 116, 120, 139, 150, 159, 160, 177, 182, 187, 192, 202, 217, 247, 261, 284, 300, 334, 344, 363, 368, 374, 385, 388, 397, 453, 460, 497, 497, 511, 636, 798, 807, 819, 822, 829, 846, 875, 890, 903, 924, 956, 1033, 1320, 1687, 3549, 3556], "ζ = 1": [-609, 80, 85, 87, 88, 100, 112, 119, 120, 131, 136, 137, 161, 173, 176, 188, 195, 207, 210, 224, 235, 235, 270, 282, 337, 344, 365, 371, 374, 392, 394, 421, 421, 461, 491, 493, 505, 642, 798, 813, 817, 817, 831, 844, 878, 896, 898, 920, 952, 1040, 1319, 1688, 3551, 3555]}, "(0, ζ, 0)": {"ζ = 0": [-814, 0, 0, 0, 64, 110, 115, 118, 122, 127, 133, 149, 154, 157, 163, 172, 183, 194, 213, 215, 247, 250, 301, 327, 340, 346, 354, 355, 379, 379, 384, 389, 458, 471, 482, 497, 504, 630, 807, 809, 819, 832, 833, 837, 847, 876, 902, 924, 926, 1023, 1324, 1684, 3548, 3553], "ζ = 1/2*": [-714, 62, 69, 73, 100, 102, 106, 120, 122, 133, 134, 148, 151, 153, 164, 171, 177, 190, 217, 224, 237, 263, 282, 335, 336, 341, 352, 361, 369, 378, 383, 410, 445, 475, 481, 497, 504, 636, 805, 811, 816, 824, 833, 838, 870, 890, 895, 921, 927, 1032, 1323, 1685, 3550, 3554], "ζ = 1": [-609, 80, 85, 87, 88, 100, 112, 119, 120, 131, 136, 137, 161, 173, 176, 188, 195, 207, 210, 224, 235, 235, 270, 282, 337, 344, 365, 371, 374, 392, 394, 421, 421, 461, 491, 493, 505, 642, 798, 813, 817, 817, 831, 844, 878, 896, 898, 920, 952, 1040, 1319, 1688, 3551, 3555]}, "(0, 0, ζ)": {"ζ = 0": [-793, 0, 0, 0, 57, 110, 112, 118, 122, 133, 133, 154, 157, 158, 165, 172, 183, 195, 196, 213, 243, 254, 301, 327, 346, 347, 352, 354, 355, 379, 380, 389, 458, 477, 482, 496, 520, 630, 802, 809, 814, 819, 833, 835, 860, 876, 879, 926, 961, 1023, 1321, 1684, 3553, 3578], "ζ = 1/4*": [-800, 35, 36, 48, 72, 96, 101, 109, 118, 132, 144, 153, 154, 163, 163, 168, 190, 192, 192, 210, 250, 252, 301, 328, 346, 346, 352, 353, 360, 374, 381, 392, 457, 476, 483, 496, 520, 630, 802, 809, 813, 819, 832, 836, 858, 876, 879, 927, 961, 1023, 1321, 1684, 3554, 3574], "ζ = 1/2": [-807, 53, 59, 75, 82, 83, 95, 99, 108, 132, 144, 156, 157, 162, 163, 164, 189, 191, 196, 208, 245, 257, 300, 329, 346, 347, 348, 352, 363, 370, 381, 394, 456, 476, 484, 495, 520, 631, 803, 810, 813, 819, 832, 836, 857, 877, 878, 929, 961, 1023, 1321, 1685, 3554, 3570]}}, "density_of_states": {"bin_width_cm-1": 200, "percent_of_modes": [31, 25, 11, 2, 20, 2, 2, 0, 2, 0, 0, 0, 0, 0, 0, 0, 0, 4], "percent_imaginary": 1.9}, "mean_frequency_cm-1": null, "zero_point_energy_meV_per_atom": null, "vibrational_entropy_J_per_K_mol_atoms": null, "isochoric_heat_capacity_J_per_K_mol_atoms": null}, "ground_state": {"method": "r²SCAN", "program": "our DFT code", "energy_above_hull_meV_per_atom": 0, "magnetic_order": "ferromagnetic", "kind_of_order_is_decided_in_this_method": false}, "notes_on_the_results": {"notes": ["There are imaginary modes at 6 of the 6 wavevectors that were calculated. The lowest calculated mode is 814i cm⁻¹ at Γ. It has 87% of its kinetic energy on H, and moves the atoms mostly along a. H moves furthest. So the crystal would distort at 0 K, unless zero-point motion prevents it. Heat can make such a structure stable, which harmonic phonons can't show.", "The sums over the modes don't count as values, since they need every mode to be real. With every imaginary mode, which is 1.9% of all, taken as a real one of the same size, the sums over the zone give a mean frequency of 573 cm⁻¹, a zero-point energy of 106.6 meV per atom, and at 298 K an entropy of 18.1 and a heat capacity of 16.4 J/(K·mol of atoms). The lowest gap in the spectrum runs from 526 to 630 cm⁻¹.", "The forces are those of its calculated ferromagnetic order at 0 K.", "The remaining notes are on the crystal's structure and ground state.", "The magnetic order is undecided, since the lowest states are too close to rank with confidence.", "Without a U, the gap in r²SCAN of a compound with moments on an open d shell can be several times too narrow."]}, "run_times": {"this_property": ["Our DFT code, r²SCAN single point, 152 runs (spin-polarised): from 14 s (18 atoms, 128 k-points) to 73 s (36 atoms, 64 k-points) on 16 vCPUs, summing to 94 min.", "Our DFT code, PBEsol+U single point, 4 runs (18 atoms, spin-polarised): from 8 s (36 k-points, light settings) to 14 s (48 k-points) on 4 vCPUs (AMD EPYC), summing to 44 s.", "Our DFT code, PBEsol+U single point (18 atoms, 192 k-points, spin-polarised): 16 s on 16 vCPUs (AMD EPYC).", "Our DFT code, PBEsol+U search for the lowest filling of the orbitals, 2 runs (18 atoms, spin-polarised, light settings): 7 s (16 k-points) and 26 s (15 k-points) on 4 vCPUs (AMD EPYC).", "Our DFT code, PBEsol+U relaxation (18 atoms, 48 k-points, spin-polarised, 7 steps): 12 s on 16 vCPUs (AMD EPYC).", "Our DFT code, PBEsol+U single point with band energies, 3 runs (18 atoms, 192 k-points, spin-polarised): from 10 s (bands at 34 k-points) to 24 s (bands at 110 k-points) on 16 vCPUs (AMD EPYC), summing to 51 s.", "Our DFT code, PBEsol+U DFPT permittivity and Born charges with their ground state (18 atoms, 75 k-points, further k-points of its own for the field's response, spin-polarised): 26 s on 16 vCPUs (AMD EPYC).", "phonopy, phonon spectrum and thermal properties from given force constants (18 atoms): 9 s on 4 vCPUs (AMD EPYC).", "phonopy, phonon density of states from given force constants (18 atoms): 5 s on 4 vCPUs (AMD EPYC).", "phonopy, phonon dispersion from given force constants (18 atoms): 2 s on 4 vCPUs (AMD EPYC).", "Together these used 26 vCPU-hours."]}}